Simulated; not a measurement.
{"formula": "SrLaAgS3", "space_group": "C2/m", "property": "electric field gradients and quadrupole couplings", "method": {"name": "r²SCAN+rVV10", "program": "dft", "known_error": "In our tests on 74 crystals, 83 quadrupole couplings of various elements lay typically 10% from the measured ones, and within 25% four times in five, though small ones can be far off."}, "notes": ["The gradients are for atoms at rest. Vzz is the tensor's principal value of largest size. A coupling is the size of eQVzz/h, for the isotope's tabulated quadrupole moment Q (Stone, IAEA, INDC(NDS)-0833, 2021). A site's number counts its element's sites in the structure's order.", "The remaining notes are on the crystal's structure and ground state.", "r²SCAN+rVV10 puts Cu's and Ag's filled d levels too high, so such a compound's gap is typically 0.6 to 1.1 eV too narrow, and can close."], "values": {"sites": {"Ag": {"Vzz_1e21_V_per_m2": -6.21, "asymmetry": 0.06}, "Sr": {"Vzz_1e21_V_per_m2": -3.03, "asymmetry": 0.47, "isotope": "87Sr", "quadrupole_coupling_size_MHz": 22.4, "highest_NQR_line_MHz": 3.66}, "La": {"Vzz_1e21_V_per_m2": 0.98, "asymmetry": 0.36, "Vzz_axis": "along c", "isotope": "139La", "quadrupole_coupling_size_MHz": 4.88, "highest_NQR_line_MHz": 1.03}, "S1": {"Vzz_1e21_V_per_m2": 8.77, "asymmetry": 0.21, "isotope": "33S", "quadrupole_coupling_size_MHz": 14.7, "highest_NQR_line_MHz": 7.41}, "S2": {"Vzz_1e21_V_per_m2": -8.27, "asymmetry": 0.19, "isotope": "33S", "quadrupole_coupling_size_MHz": 13.9, "highest_NQR_line_MHz": 6.98}, "S3": {"Vzz_1e21_V_per_m2": -0.74, "asymmetry": 0.17, "isotope": "33S", "quadrupole_coupling_size_MHz": 1.24, "highest_NQR_line_MHz": 0.622}, "S4": {"Vzz_1e21_V_per_m2": 4.4, "asymmetry": 0.05, "isotope": "33S", "quadrupole_coupling_size_MHz": 7.39, "highest_NQR_line_MHz": 3.7}}}, "structure": {"cell": {"a": 17.888, "b": 4.085, "c": 8.396, "beta": 104.45}, "sites": [["Ag", "4i", 0.0204, 0, 0.7096], ["Sr", "4i", 0.3707, 0, 0.9302], ["La", "4i", 0.3358, 0, 0.407], ["S", "2a", 0, 0, 0], ["S", "2d", 0, 0.5, 0.5], ["S", "4i", 0.1703, 0, 0.3518], ["S", "4i", 0.177, 0, 0.8358]], "relaxed_in": "r²SCAN+rVV10", "starting_structure": "a calculated one, made by putting other elements into a structure from the Materials Project or the Crystallography Open Database and relaxing it with the learned potential PET-OMat"}, "ground_state": {"method": "r²SCAN+rVV10", "program": "dft", "energy_above_hull_meV_per_atom": 49, "magnetic_order": "none"}, "run_times": {"this_property": ["r²SCAN+rVV10 single point with electric field gradients (12 atoms, 135 k-points): 8 s on 16 vCPUs (AMD EPYC)."]}}